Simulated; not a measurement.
{"material": "amorphous Si₅₃B₄₇ oxide", "family": "silicate glasses and oxynitrides", "design": {"base": "Si", "second": "B", "second_percent": 47, "third": null, "third_percent": 0, "fourth": null, "fourth_percent": 0, "nitrogen": 0}, "nominal_atomic_percent": {"B": 17.0, "O": 63.83, "Si": 19.17}, "method": "The learned potential PET-MAD-S 1.6 cooled 6 melts of about 100 atoms (starting temperature 4400 to 4500 K) at 120 K/ps, with its pressure corrected to DFT's, to 45% of their starting temperature, and then to 300 K in a few ps. r²SCAN+rVV10 then relaxed each glass's atoms and volume at 0 K. Springs kept the hot anions from pairing. So fast a quench leaves more disorder than a real glass has, and the composition may really crystallise or unmix. VASP then calculated the cells in r²SCAN+rVV10 at one k-point, without spin. A cell counts as relaxed if no force is over 0.15 eV/Å. A learned potential proposes how the ions follow a strain or a field, and directions in which it slides are pinned. That can leave one cell's modulus a fifth too high. The moduli are Voigt's averages, an upper bound. Neighbours are counted within 1.32 times the cation's usual distance to its three nearest anions, and their means are over the cations. The mean bond length averages each kind of bond's median. The formation energy is from the elements' crystals and molecules, whose runs had their own cutoff and k-meshes, with no correction. The electrons' responses are plain r²SCAN's. The spectrum is of independent electrons on a finer mesh, with the empty bands raised by HSE06's shift. Tauc's line is fitted where α is 30,000 to 200,000 per cm, and no gap is given where it ends well below the cells' lowest transitions. The index is at 633 nm, from ε∞ in a finite field, with that spectrum's dispersion.", "check_against_measurements": {"summary": "Against measurements on dense films and bulk glasses of oxides and oxynitrides, this method's mean error, and its root-mean-square error in a change, were: density 1% low and 5% (45 cases); Young's modulus 18% low and 21% (29 cases); index 1% high and 3% (34 cases); dielectric constant κ 3% low and 37% (76 cases); Tauc gap 13% low and 23% (31 cases, and 1 with no value). Over amorphous materials of all sorts, they were 1% high and 2% for 50 bond lengths, and 1% high and 13% for 53 coordination numbers. No formation energy or thermal conductivity was compared.", "properties": {"density": {"bar": "met", "least_change_taken_as_resolved": "12%"}, "Young's modulus": {"bar": "missed, with an error in a change of 21% (23% among films), against a bar of 11% and 64% for predicting no change", "least_change_taken_as_resolved": "26%"}, "refractive index": {"bar": "missed, with an error in a change of 4.1% among films, against a bar of 3.5% and 19% for predicting no change", "least_change_taken_as_resolved": "7%"}, "dielectric constant κ": {"bar": "missed, with an error in a change of 37% (45% among films), against a bar of 15% and 90% for predicting no change", "least_change_taken_as_resolved": "57%"}, "Tauc gap": {"bar": "missed, with an error in a change of 23%, against a bar of 9% and 39% for predicting no change", "least_change_taken_as_resolved": "26%"}, "mean bond length": {"bar": "missed, with an error in a change of 2.7% among films, against a bar of 2% and 22% for predicting no change", "least_change_taken_as_resolved": "4%"}, "mean coordination number": {"bar": "missed, with an error in a change of 13% (15% among films), against a bar of 10% and 69% for predicting no change", "least_change_taken_as_resolved": "17%"}}}, "density_g_per_cm3": {"mean": 2.016, "standard_error": 0.041, "cells": 6}, "youngs_modulus_gpa": {"mean": 36.294, "standard_error": 4.16, "cells": 6}, "refractive_index": {"mean": 1.455, "standard_error": 0.013, "cells": 4}, "static_dielectric_constant": {"mean": 3.529, "standard_error": 0.137, "cells": 4}, "tauc_gap_ev": {"mean": 8.394, "standard_error": 0.083, "cells": 4}, "mean_coordination": {"mean": 3.523, "standard_error": 0.006, "cells": 6}, "mean_bond_length_angstrom": {"mean": 1.518, "standard_error": 0.002, "cells": 6}, "formation_energy_ev_per_atom": {"mean": -2.775, "standard_error": 0.008, "cells": 6}, "reuss_lower_bound_on_youngs_modulus_gpa": 27.514, "neighbours": {"B": {"O": {"number": 2.99, "median_distance_angstrom": 1.368}}, "O": {"B": {"number": 0.801, "median_distance_angstrom": 1.368}, "Si": {"number": 1.197, "median_distance_angstrom": 1.619}}, "Si": {"O": {"number": 4.0, "median_distance_angstrom": 1.619}}}, "spectrum": {"note": "Near and below the gap it includes the defect states that so fast a quench leaves.", "photon_energy_ev": [7.4, 7.9, 8.4, 8.9, 9.4, 9.9, 10.4, 10.9, 11.4], "epsilon_2": [0.0, 0.005, 0.034, 0.181, 0.724, 1.243, 1.532, 1.6, 1.735]}, "notes_on_the_results": {"remarks": ["HSE06's highest filled and lowest empty levels at Γ, which may be a defect's, lie 7.48, 7.44, 7.48, 7.39 eV apart in the cells. It puts the six levels on each side of the gap 1.15 eV further apart, on average, than r²SCAN does.", "Tauc's line is fitted to the cells' mean r²SCAN spectrum of independent electrons, raised by that much, where α is 30,000 to 200,000 cm⁻¹. α first reaches 10,000 cm⁻¹ at 8.50 eV and 100,000 cm⁻¹ at 9.15 eV.", "The cells' own indices are 1.445, 1.455, 1.490, 1.430, and those cells' mean density is 2.035 g/cm³."]}, "run_times": ["melt and quench on the learned potential PET-MAD-S 1.6, 6 runs (97 to 102 atoms): 3,824 to 8,134 s each on 4 vCPUs (AMD EPYC, Intel Xeon).", "r²SCAN+rVV10 relaxation in VASP, 6 runs (97 to 102 atoms): 249 to 910 s each on 16 vCPUs (AMD EPYC, Intel Xeon).", "r²SCAN response to a field in VASP, 4 runs (97 to 102 atoms): 766 to 1,856 s each on 16 vCPUs (AMD EPYC, Intel Xeon).", "r²SCAN response to a field in VASP (again, by damped steps, as the Born charges had missed their sum rule), 2 runs (97 to 102 atoms): 1,019 to 1,504 s each on 16 vCPUs (AMD EPYC, Intel Xeon).", "r²SCAN+rVV10 force constants in VASP, 4 runs (97 to 102 atoms): 427 to 870 s each on 16 vCPUs (AMD EPYC, Intel Xeon).", "r²SCAN+rVV10 elastic constants in VASP, 6 runs (97 to 102 atoms): 722 to 1,145 s each on 16 vCPUs (AMD EPYC, Intel Xeon).", "HSE06 levels in VASP, 4 runs (97 to 102 atoms): 106 to 145 s each on 16 vCPUs (AMD EPYC, Intel Xeon).", "r²SCAN optical spectrum in VASP, 4 runs (97 to 102 atoms): 299 to 399 s each on 16 vCPUs (AMD EPYC, Intel Xeon)."]}